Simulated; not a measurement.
{"formula": "FeCo", "space_group": "Pm-3m", "property": "dilute substitutional solute", "of": {"solute": "Bi"}, "method": {"name": "r²SCAN supercell, relaxed in a fixed cell and corrected for its strain", "program": "dft", "known_error": "In pure non-magnetic metals, plain r²SCAN missed 22 measured heats of solution by 0.13 eV on average and up to 0.5, 32 changes of volume by 0.6 Å³ and up to 3.8, with transition metals' the worst, and 18 bindings with a vacancy by 0.07 eV and up to 0.2, and all three heats at saturation were 0.3 to 0.7 eV too high; no compound was checked; no magnet was checked in this functional."}, "notes": ["One atom of Bi took the place of one of Fe or Co in a ferromagnetic supercell of 64 atoms that repeats every 9.8 Å, and the atoms were relaxed in the fixed cell. Each of two unlike sites was calculated.", "No site between the atoms was calculated. Each relaxation kept its starting symmetry, so a lower form with less would have been missed. Zero-point motion and the entropy of vibrations are left out.", "The remaining notes are on the crystal's structure and ground state.", "r²SCAN can give a metal moments that are too large, or that the real one lacks, and can choose the wrong order."], "caution": "Some of these results are doubtful; see the notes after them.", "values": {"replaces": "Fe", "heat_of_solution_from_its_element_eV": 2.57, "chemical_potential_of_the_replaced_atom_for_that_heat_from_its_element_eV": -0.43, "heat_of_solution_at_saturation_eV": 2.57, "change_of_volume_Å3_per_solute_atom": 12.4}, "structure": {"cell": {"a": 2.838}, "sites": [["Fe", "1a", 0, 0, 0], ["Co", "1b", 0.5, 0.5, 0.5]], "relaxed_in": "r²SCAN", "starting_structure": "a measured one from the Crystallography Open Database"}, "ground_state": {"method": "r²SCAN", "program": "dft", "energy_above_hull_meV_per_atom": 0, "magnetic_order": "ferromagnetic"}, "notes_on_the_results": {"notes": ["Its heat of solution on Fe is 2.57 eV, counted from rhombohedral Bi (space group R-3m). That is for the growth of the host that favours the solute most, with a chemical potential, counted from the element at 0 K, of −0.43 eV for Fe, in equilibrium with solid Fe₃Co₄ from Alexandria. It would be 3.93 eV on Co, in the growth that favours each. None of the compounds of Bi that were calculated would form first in that growth, so the heat at saturation is the same. The higher that is, the less dissolves.", "Relaxing moves the nearest atoms: 8 Co by 0.11 Å outwards on average; 6 Fe by 0.05 Å outwards on average. By the cell's stress and the host's bulk modulus, each atom of Bi would swell the crystal by 12.4 Å³, or 109% of a mean atom's volume. For the fixed cell's strain, 0.09 eV has been taken off its energy there. For so large a misfit, larger cells changed the heats by up to 0.2 eV in our tests. The Bi has next to no moment. It changes the crystal's net moment by −3.54 μB."]}, "run_times": {"this_property": ["Choice of a supercell: 4 s on 16 vCPUs (AMD EPYC).", "r²SCAN single point, 3 runs (2 atoms, 6,912 k-points, spin-polarised): 5 to 9 s each on 4 vCPUs (AMD EPYC), summing to 22 s.", "r²SCAN single point, 2 runs (64 atoms, 6×6×6 k-mesh, spin-polarised): 2.0 to 2.1 min each on 16 vCPUs (AMD EPYC).", "r²SCAN relaxation in a fixed cell, 4 runs (64 atoms, 3×3×3 k-mesh, spin-polarised): from 31 s (4 steps) to 57 s (5 steps) on 16 vCPUs (AMD EPYC), summing to 2.9 min.", "Together these used 1.9 vCPU-hours.", "Its runs, timed or not, include those on the perfect crystal, but not any shared ones behind its elements' energies and its competing phases."]}}